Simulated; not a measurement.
{"formula": "Ba2RhN", "space_group": "P4/mmm", "property": "Bader charges", "method": {"name": "r²SCAN+rVV10, with Bader's analysis of an all-electron density by linearised augmented plane waves (LAPW), on the structure that was relaxed by PAW", "program": "The DFT code, after a first analysis in the DFT code", "known_error": "LAPW is used since a first analysis by PAW showed a very flat density between the atoms. There a small change of the density can create, remove or multiply the electrons outside the atoms, and the DFT code warns that even a small error or strain can change an atom's charge by over 1 e. We give no figure for LAPW's own error, and these values are for one functional, one volume and one k-mesh, and for its default basis. A larger basis can still change or remove a faint maximum."}, "notes": ["A Bader charge is not an oxidation state: in a salt it's usually smaller, and in an alloy it also counts how the atoms share the space.", "Our own script averages the atoms' charges, and gives any maximum of the density on a bond between two like atoms of a non-metal or metalloid to those atoms.", "Electrons between the atoms, as in an electride, count as an atom's unless the density has a maximum there."], "caution": "The crystal's structure or ground state is in some doubt; see the notes after the results.", "values": {"mean_charges_e": {"Ba": 1.0, "Rh": -0.61, "N": -1.31}, "mean_basin_volumes_Å3": {"Ba": 36.3, "Rh": 33.7, "N": 12.8}, "electrons_outside_the_atoms_per_formula_unit": 0.07}, "structure": {"cell": {"a": 5.654, "c": 3.792}, "sites": [["Ba", "2e", 0, 0.5, 0.5], ["Rh", "1a", 0, 0, 0], ["N", "1b", 0, 0, 0.5]], "relaxed_in": "r²SCAN+rVV10", "starting_structure": "a calculated one from the Alexandria database"}, "ground_state": {"method": "r²SCAN+rVV10", "program": "dft", "energy_above_hull_meV_per_atom": 5, "magnetic_order": "ferromagnetic", "kind_of_order_is_decided_in_this_method": false}, "notes_on_the_results": {"notes": ["The density has maxima away from the nuclei, whose 0.07 electrons per formula unit belong to no atom.", "Those maxima are faint: on the way to a nearby nucleus the density falls by at most 0.19%. The charges of a formula unit's atoms add up to the electrons outside the atoms, and so depend on them too.", "No other run in this record confirms LAPW's figures.", "The LAPW run was spin-polarised, and its cell of 4 atoms ended with an absolute magnetisation of 0.50 μB, for the first analysis's 0.49. Its warning lost_moment compares with the moments that it began with.", "The remaining notes are on the crystal's structure and ground state.", "The magnetic order is undecided, since no order with opposed spins was tried. DFT often gives a metal weak moments that the real one lacks, so this one's may not be real."]}, "run_times": {"this_property": ["r²SCAN+rVV10 single point with Bader charges (4 atoms, 1,764 k-points, spin-polarised): 34 s on 16 vCPUs (AMD EPYC).", "r²SCAN+rVV10 all-electron LAPW single point with Bader charges (4 atoms, 1,764 k-points, spin-polarised): 9.4 min on 4 vCPUs (Intel Xeon).", "Together these used 47 vCPU-minutes."]}}